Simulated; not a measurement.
{"formula": "GeSi", "space_group": "F-43m", "property": "a dopant's or impurity's charge states, levels and formation energy", "of": {"defect": "interstitial Au"}, "series": ["Guests between the atoms in GeSi (F-43m)", "Au between the atoms in different crystals"], "results": {"r²SCAN": {"method": {"name": "r²SCAN supercell at one k-point, searched from several starting structures in PBEsol, with more supplied afterwards, corrected for its size, and set against HSE06's band edges, with the energies of the states that are stable or nearly so from a larger supercell of 128 atoms at four k-points", "program": "VASP 6.6.1 for the supercells and the alignment of the band edges, and our DFT code for the host's permittivities, gap in HSE06 and competing phases, with our own scripts for the search, the relaxations and the size correction", "known_error": "As it's run here, against 10 measured levels of interstitials (all in Si or Ge), this method was 0.08 eV off on average, or 7% of the gap (18% at worst), where guessing mid-gap is 27% off. Any that it didn't find in the gap (2) count as at its edge. That passed our mark. As it's run here, against 33 measured levels of 4d and 5d metals on a site (21 in Si or Ge), this method was 0.18 eV off on average, or 14% of the gap (35% at worst), and mostly too high, where guessing mid-gap is 26% off. Any that it didn't find in the gap (5) count as at its edge. That passed our mark. The tests of the method as it's run here weren't blind: the calculation, and our rules for which values count, were refined after results on those cases had been seen, though nothing was fitted to them. Formation energies were checked only for 8 interstitial 3d metals in Si, and were 0.43 eV (16%) from measured ones on average, and mostly too low.", "formation_energies": "They are VASP's, all lowered by 0.01 eV, which is our DFT code's difference from it on single points at a charge of +1, each with its own elements. That is because VASP's PAW files here are lighter."}, "values": {"host_band_gap_in_HSE06_eV": 1.09, "stable_charges": [1, 0, -1], "transition_levels": [{"charges": "+1/0", "above_valence_band_eV": 0.72, "below_conduction_band_eV": 0.38}, {"charges": "0/-1", "above_valence_band_eV": 0.9, "below_conduction_band_eV": 0.19}], "formation_energy_with_fermi_level_at_valence_band_top_eV": {"+1": 2.33, "0": 3.04, "-1": 3.94}, "formation_energy_with_fermi_level_in_mid_gap_eV": 2.88, "growth_for_these_energies": {"favours_the_defect": "most", "chemical_potentials_from_elements_at_0_K_eV": {"Au": -0.02}, "in_equilibrium_with": ["the phases into which the crystal would decompose, in its place", "elemental Si", "solid Au₄Si from OQMD"]}, "unpaired_electrons": {"+1": 0, "0": 1, "-1": 0}, "capture_of_a_carrier": {"check_of_the_relaxation_energy": {"method": "r²SCAN in VASP, on its own structures, corrected for each cell's size", "in_the_first_supercell_at_one_k_point_eV": 0.21, "in_128_atoms_with_four_k_points_eV": 0.11, "note": "If the defect's level is nearly degenerate, those four can hide a real Jahn–Teller distortion, and that cell's value may itself be too low."}, "doubt": "In r²SCAN a larger supercell with four k-points makes the relaxation energy 48% lower. If the defect's level is nearly degenerate, those four can hide a real Jahn–Teller distortion, and that cell's value may itself be too low. Neither cell's value is known to be right. This capture's own is the first cell's, so it and the distance, Huang–Rhys factor, barrier and emission that go with it can't be trusted. The zero-phonon line doesn't depend on it.", "charge_before": 0, "captures": "hole", "zero_phonon_line_eV": 0.72, "relaxation_energy_eV": 0.21, "mean_phonon_energy_meV": 18, "huang_rhys_factor": null, "classical_barrier_to_nonradiative_capture_eV": null, "emission_peak_if_radiative_eV": null, "emission_width_at_300_K_eV": null}}, "bader_charges": {"method": "Bader's partition of r²SCAN's density in our DFT code, on VASP's structures and spins, in units of e. They are usually much smaller than formal charges.", "by_the_cell's_charge": {"+1": {"guest": -0.72, "nearest_neighbours": [{"element": "Ge", "count": 3, "mean_charge": -0.31, "in_the_perfect_crystal": -0.35}, {"element": "Si", "count": 3, "mean_charge": 0.35, "in_the_perfect_crystal": 0.35}]}, "0": {"guest": -0.76, "nearest_neighbours": [{"element": "Ge", "count": 3, "mean_charge": -0.3, "in_the_perfect_crystal": -0.35}, {"element": "Si", "count": 4, "mean_charge": 0.36, "in_the_perfect_crystal": 0.35}]}, "−1": {"guest": -0.95, "nearest_neighbours": [{"element": "Ge", "count": 4, "mean_charge": -0.23, "in_the_perfect_crystal": -0.35}, {"element": "Si", "count": 1, "mean_charge": 0.38, "in_the_perfect_crystal": 0.35}]}}}, "second_code": {"method": "Our DFT code repeated the stable states in r²SCAN as single points on VASP's structures and spins, with its own PAW files and its own energies of the elements. It then searched each for a lower electronic state, with the spin free and the atoms held. The structures, the band edges, any change in a larger supercell and any hydrogen-like estimate are taken from the first calculation, so those aren't checked.", "levels_above_valence_band": {"(+1/0)": {"VASP_eV": 0.72, "dft_eV": 0.72, "difference_as_percent_of_the_gap": 0.8}, "(0/−1)": {"VASP_eV": 0.9, "dft_eV": 0.9, "difference_as_percent_of_the_gap": 0.3}}, "formation_energy_from_the_elements_in_mid_gap": {"VASP_eV": 2.87, "dft_eV": 2.85, "difference_as_percent": -0.5}, "search_by_charge": {"+1": "It found no state more than 0.05 eV lower.", "0": "It found no state more than 0.05 eV lower.", "−1": "It found no state more than 0.05 eV lower."}}}, "HSE06": {"method": {"name": "HSE06 supercell at one k-point, with the atoms relaxed from where r²SCAN left them after a search in PBEsol, and from the structures that were supplied afterwards, and corrected for its size, with r²SCAN's changes of energy in a larger supercell of 128 atoms at four k-points", "program": "Our DFT code, after the semilocal runs in VASP 6.6.1, with our own scripts for the search, the relaxations and the size correction", "known_error": "As it's run here, against 9 measured levels of interstitials (all in Si or Ge), this method was 0.13 eV off on average, or 12% of the gap (28% at worst), where guessing mid-gap is 26% off. Any that it didn't find in the gap (2) count as at its edge. That missed our pass mark, since it lacked over a fifth of the levels. It gave no value for 1 more. As it's run here, against 33 measured levels of 4d and 5d metals on a site (21 in Si or Ge), this method was 0.12 eV off on average, or 10% of the gap (32% at worst), and mostly too high, where guessing mid-gap is 26% off. Any that it didn't find in the gap (6) count as at its edge. That passed our mark. The tests of the method as it's run here weren't blind: the calculation, and our rules for which values count, were refined after results on those cases had been seen, though nothing was fitted to them."}, "values": {"host_band_gap_eV": 1.09, "stable_charges": [1, 0, -1], "transition_levels": [{"charges": "+1/0", "above_valence_band_eV": 0.76, "below_conduction_band_eV": 0.33}, {"charges": "0/-1", "above_valence_band_eV": 0.87, "below_conduction_band_eV": 0.22}], "capture_of_a_carrier": {"check_of_the_relaxation_energy": {"method": "r²SCAN in VASP, on its own structures, corrected for each cell's size", "in_the_first_supercell_at_one_k_point_eV": 0.21, "in_128_atoms_with_four_k_points_eV": 0.11, "note": "If the defect's level is nearly degenerate, those four can hide a real Jahn–Teller distortion, and that cell's value may itself be too low."}, "doubt": "In r²SCAN a larger supercell with four k-points makes the relaxation energy 48% lower. If the defect's level is nearly degenerate, those four can hide a real Jahn–Teller distortion, and that cell's value may itself be too low. Neither cell's value is known to be right. This capture's own is the first cell's, so it and the distance, Huang–Rhys factor, barrier and emission that go with it can't be trusted. The zero-phonon line doesn't depend on it.", "charge_before": 0, "captures": "hole", "zero_phonon_line_eV": 0.76, "relaxation_energy_eV": 0.16, "mean_phonon_energy_meV": 23, "huang_rhys_factor": null, "classical_barrier_to_nonradiative_capture_eV": null, "emission_peak_if_radiative_eV": null, "emission_width_at_300_K_eV": null}}}, "DD-RSH-CAM": {"method": {"name": "DD-RSH-CAM supercell at one k-point, with the atoms relaxed from where r²SCAN left them after a search in PBEsol, and from the structures that were supplied afterwards, and corrected for its size, with r²SCAN's changes of energy in a larger supercell of 128 atoms at four k-points", "program": "Our DFT code, after the semilocal runs in VASP 6.6.1, with our own scripts for the search, the relaxations and the size correction", "known_error": "As it's run here, against 9 measured levels of interstitials (all in Si or Ge), this method was 0.23 eV off on average, or 20% of the gap (54% at worst), and mostly too high, where guessing mid-gap is 26% off. Any that it didn't find in the gap (2) count as at its edge. That missed our pass mark, since it lacked over a fifth of the levels. It gave no value for 1 more. As it's run here, against 31 measured levels of 4d and 5d metals on a site (21 in Si or Ge), this method was 0.17 eV off on average, or 13% of the gap (32% at worst), and mostly too high, where guessing mid-gap is 25% off. Any that it didn't find in the gap (6) count as at its edge. That passed our mark. It gave no value for 2 more. The tests of the method as it's run here weren't blind: the calculation, and our rules for which values count, were refined after results on those cases had been seen, though nothing was fitted to them."}, "values": {"host_band_gap_eV": 1.01, "stable_charges": [1, 0, -1], "transition_levels": [{"charges": "+1/0", "above_valence_band_eV": 0.68, "below_conduction_band_eV": 0.33}, {"charges": "0/-1", "above_valence_band_eV": 0.88, "below_conduction_band_eV": 0.13}], "capture_of_a_carrier": {"check_of_the_relaxation_energy": {"method": "r²SCAN in VASP, on its own structures, corrected for each cell's size", "in_the_first_supercell_at_one_k_point_eV": 0.21, "in_128_atoms_with_four_k_points_eV": 0.11, "note": "If the defect's level is nearly degenerate, those four can hide a real Jahn–Teller distortion, and that cell's value may itself be too low."}, "doubt": "In r²SCAN a larger supercell with four k-points makes the relaxation energy 48% lower. If the defect's level is nearly degenerate, those four can hide a real Jahn–Teller distortion, and that cell's value may itself be too low. Neither cell's value is known to be right. This capture's own is the first cell's, so it and the distance, Huang–Rhys factor, barrier and emission that go with it can't be trusted. The zero-phonon line doesn't depend on it.", "charge_before": 0, "captures": "hole", "zero_phonon_line_eV": 0.68, "relaxation_energy_eV": 0.11, "mean_phonon_energy_meV": 27, "huang_rhys_factor": null, "classical_barrier_to_nonradiative_capture_eV": null, "emission_peak_if_radiative_eV": null, "emission_width_at_300_K_eV": null}}}}, "agreement": "The functionals r²SCAN, HSE06 and DD-RSH-CAM agree that this defect can turn positive (a donor level) or negative (an acceptor level), and that it is stable at a charge of +1, 0 and −1. A level counts here however deep it is, and needn't dope the crystal. Of the levels that can be compared, (0/−1) differs most: r²SCAN, HSE06 and DD-RSH-CAM put it 83%, 80% and 87% of the way up their gaps, and differ by 7% of the gap. These results aren't independent: they share the structures that were supplied, the hybrids otherwise start from r²SCAN's structures and spins, or from each other's, and try no other charge, and r²SCAN takes HSE06's band edges.", "formation_energy_from_the_elements_in_mid_gap": {"about": "The guest comes from its element at 0 K, and any atom that it replaces returns to its own, so no compound limits their chemical potentials. The Fermi level is in the middle of HSE06's gap, and each method has its own lowest charge there. The elements have r²SCAN's structures and magnetic orders in each method, but for weak moments and moves worth under 0.05 eV, and any change that r²SCAN found in a larger supercell is added in each. Unless it's noted otherwise, the r²SCAN and rev-vdW-DF2 values are VASP's, shifted by our DFT code's difference from it on single points in r²SCAN. The HSE06 value comes from the same code and supercells as its levels, with no dispersion forces. The rev-vdW-DF2 value comes from single points in VASP on r²SCAN's structures and spins, at each charge within 0.5 eV of the lowest in r²SCAN. HSE06's and rev-vdW-DF2's formation energies haven't been checked against measurements.", "r²SCAN": {"program": "VASP, shifted towards our DFT code", "charge": 1, "energy_eV": 2.85}, "HSE06": {"program": "our DFT code", "charge": 1, "energy_eV": 2.86, "by_charge_with_fermi_level_at_valence_band_top_eV": {"+1": 2.31, "0": 3.08, "−1": 3.94}}, "rev-vdW-DF2": {"program": "VASP, shifted towards our DFT code", "charge": 1, "energy_eV": 2.85}, "agreement": {"on_the_sign": "they agree", "spread_eV": 0.01, "spread_as_percent_of_the_mean_size": 0}}, "explaining_quantities": {"about": "These are for the first supercell, and the charges that came out stable, except those whose energy is only an estimate. Each functional relaxes from the last one's structure, and stops once it's predicted to gain under 8 meV more (16 in r²SCAN, after its first step), so distances may be a few hundredths of an Å off its own minimum, or still the last one's. One k-point can split bonds that should be equal, by as much as 6% for a soft centre in a narrow gap, and so a splitting of that size doesn't show a real distortion. A guest's move off its site may be false too. Orbitals are Kohn–Sham ones at the supercell's one k-point, which misses the band edges, and count from that functional's own valence-band top with no correction for the cell's charge, so they aren't transition levels. The nearest atoms needn't all be bonded.", "host_band_edges_on_r²SCAN's_structure_with_the_mean_potentials_aligned": {"r²SCAN": {"valence_band_top_eV": 0.0, "conduction_band_bottom_eV": 0.78}, "HSE06": {"valence_band_top_eV": -0.21, "conduction_band_bottom_eV": 0.89}}, "host_static_permittivity_in_r²SCAN_principal_values": [13.0, 13.0, 13.0], "r²SCAN": {"moments_and_shares": "within VASP's atomic spheres", "by_charge": {"+1": {"nearest_atoms_Å": {"Si": [2.43, 2.45, 2.45], "Ge": [2.51, 2.54, 2.56]}, "largest_move_of_a_host_atom_Å": 0.21, "the_cell's_moment_μB": 0, "highest_filled_orbital": {"eV": -0.2, "percent_on_the_guest": 2}, "lowest_empty_orbital": {"eV": 0.94, "percent_on_the_guest": 18}}, "0": {"no_atom_moved_in_this_functional": true, "nearest_atoms_Å": {"Si": [2.45, 2.46, 2.46, 2.7], "Ge": [2.65, 2.65, 2.66]}, "largest_move_of_a_host_atom_Å": 0.17, "the_cell's_moment_μB": 1, "moment_on_the_guest_μB": 0.13, "highest_filled_orbital": {"eV": 0.6, "percent_on_the_guest": 26}, "lowest_empty_orbital": {"eV": 0.8, "percent_on_the_guest": 26}}, "-1": {"nearest_atoms_Å": {"Si": [2.3], "Ge": [2.34, 2.59, 2.59, 2.6]}, "largest_move_of_a_host_atom_Å": 1.93, "the_cell's_moment_μB": 0, "highest_filled_orbital": {"eV": 0.29, "percent_on_the_guest": 17}, "lowest_empty_orbital": {"eV": 1.22, "percent_on_the_guest": 3}}}}, "HSE06": {"moments_and_shares": "Hirshfeld's and Voronoi's, in our DFT code", "by_charge": {"+1": {"nearest_atoms_Å": {"Si": [2.43, 2.46, 2.46], "Ge": [2.51, 2.55, 2.56]}, "largest_move_of_a_host_atom_Å": 0.22, "the_cell's_moment_μB": 0, "highest_filled_orbital": {"eV": -0.27, "percent_on_the_guest": 1}, "lowest_empty_orbital": {"eV": 1.33, "percent_on_the_guest": 9}}, "0": {"nearest_atoms_Å": {"Si": [2.44, 2.45, 2.45, 2.72], "Ge": [2.65, 2.66, 2.66]}, "largest_move_of_a_host_atom_Å": 0.16, "the_cell's_moment_μB": 1, "moment_on_the_guest_μB": 0.15, "highest_filled_orbital": {"eV": 0.78, "percent_on_the_guest": 15}, "lowest_empty_orbital": {"eV": 1.21, "percent_on_the_guest": 13}}, "-1": {"nearest_atoms_Å": {"Si": [2.3], "Ge": [2.35, 2.59, 2.59, 2.61]}, "largest_move_of_a_host_atom_Å": 1.93, "the_cell's_moment_μB": 0, "highest_filled_orbital": {"eV": 0.22, "percent_on_the_guest": 11}, "lowest_empty_orbital": {"eV": 1.57, "percent_on_the_guest": 1}}}}, "DD-RSH-CAM": {"moments_and_shares": "Hirshfeld's and Voronoi's, in our DFT code", "by_charge": {"+1": {"nearest_atoms_Å": {"Si": [2.44, 2.46, 2.46], "Ge": [2.52, 2.55, 2.56]}, "largest_move_of_a_host_atom_Å": 0.23, "the_cell's_moment_μB": 0, "highest_filled_orbital": {"eV": -0.25, "percent_on_the_guest": 1}, "lowest_empty_orbital": {"eV": 1.26, "percent_on_the_guest": 8}}, "0": {"nearest_atoms_Å": {"Si": [2.45, 2.46, 2.46, 2.73], "Ge": [2.65, 2.66, 2.67, 3.06]}, "largest_move_of_a_host_atom_Å": 0.17, "the_cell's_moment_μB": 1, "moment_on_the_guest_μB": 0.14, "highest_filled_orbital": {"eV": 0.73, "percent_on_the_guest": 13}, "lowest_empty_orbital": {"eV": 1.17, "percent_on_the_guest": 12}}, "-1": {"nearest_atoms_Å": {"Si": [2.32], "Ge": [2.35, 2.59, 2.59, 2.61]}, "largest_move_of_a_host_atom_Å": 1.93, "the_cell's_moment_μB": 0, "highest_filled_orbital": {"eV": 0.22, "percent_on_the_guest": 10}, "lowest_empty_orbital": {"eV": 1.47, "percent_on_the_guest": 1}}}}}, "structure": {"host": {"relaxed_in": "r²SCAN", "relaxed_by": "our DFT code", "cell": {"a": 5.547}, "sites": [["Ge", "4a", 0, 0, 0], ["Si", "4c", 0.25, 0.25, 0.25]], "starting_structure": "a calculated one from the Materials Project"}, "defect_in_r²SCAN": {"supercell_vectors_Å": [[-8.32, 0.0, 8.32], [0.0, 8.32, 8.32], [-8.32, 8.32, 0.0]], "the_16_nearest_atoms_from_the_guest_by_charge_Å": {"+1": [["Si", 0.84, 2.11, -0.87], ["Si", -2.12, -0.83, -0.89], ["Si", 0.89, -0.84, 2.12], ["Ge", -0.65, -2.34, 0.64], ["Ge", 2.37, 0.64, 0.68], ["Ge", -0.69, 0.65, -2.38], ["Si", -1.92, 1.94, 1.92], ["Ge", -0.56, 0.58, 3.39], ["Ge", -3.4, 0.59, 0.56], ["Ge", -0.57, 3.4, 0.56], ["Ge", 2.12, -2.11, -2.13], ["Si", 0.78, -3.59, -0.79], ["Si", 3.61, -0.78, -0.79], ["Si", 0.77, -0.77, -3.62], ["Si", -2.07, -3.55, 2.06], ["Si", 3.59, 2.1, 2.06]], "0": [["Si", 1.21, 1.74, -1.22], ["Si", -1.76, -1.21, -1.21], ["Si", 1.2, -1.22, 1.76], ["Ge", 2.62, 0.26, 0.3], ["Ge", -0.3, 0.26, -2.62], ["Ge", -0.29, -2.63, 0.29], ["Si", -1.57, 1.55, 1.56], ["Ge", -0.22, 3.05, 0.21], ["Ge", -0.23, 0.2, 3.1], ["Ge", -3.1, 0.2, 0.23], ["Si", 3.91, -1.14, -1.12], ["Si", 1.12, -1.14, -3.91], ["Si", 1.11, -3.93, -1.12], ["Ge", 2.48, -2.51, -2.48], ["Si", 3.91, 1.68, 1.69], ["Si", -1.7, 1.68, -3.92]], "-1": [["Si", 1.32, 1.32, 1.35], ["Ge", -1.35, -1.38, -1.33], ["Ge", 1.63, 1.6, -1.21], ["Ge", 1.59, -1.25, 1.61], ["Ge", -1.22, 1.6, 1.65], ["Si", -2.61, 0.16, -2.58], ["Si", 0.17, -2.63, -2.59], ["Si", -2.61, -2.63, 0.19], ["Si", 0.22, 2.97, -2.54], ["Si", -2.55, 2.97, 0.24], ["Si", 3.0, 0.19, -2.55], ["Si", 2.99, -2.57, 0.23], ["Si", 0.21, -2.57, 3.01], ["Si", -2.57, 0.19, 3.01], ["Si", 2.96, 0.19, 2.99], ["Si", 2.99, 2.97, 0.23]]}}}, "notes": {"on all the methods": ["Charges from +3 to −1 were calculated, in a supercell of 54 atoms whose images lie 11.8 Å apart. There, at one mean-value k-point, away from Γ, VASP relaxed 45 defect structures with PBEsol, and then, with r²SCAN, the best at each charge that the defect held. A relaxation stops, often at its first step in the second functional, once it is predicted to gain under 4 meV more in the first or 8 meV in the second (16 after its first step), and that gain is counted. One that runs out of steps may have up to 50 meV left. The size correction (after Kumagai and Oba) uses a static permittivity of 13.0. Of the structures in PBEsol, 28 began from random places, at charges of +1, 0 and −1. Where PBEsol left other forms near the best there, the lowest few were relaxed in r²SCAN too. Last, four in PBEsol began from the best structure of a nearby charge. That stage found no clearly lower state that is counted. Since the first supercell's size can decide between close structures, two more of them, at a charge of +1, were relaxed in r²SCAN in a larger one too. No clearly lower state came of that. After all that, one more structure was supplied, since other runs of ours suggested a lower state or a further stable charge. At −1 there was one that we had reached by relaxations, at this charge or others, from a structure that a separate search of ours by DFT had found for the same defect in another supercell. That one was relaxed in r²SCAN in the first supercell and, if it was sound there, in the larger one, which decides. That lowered r²SCAN's own state by 0.24 eV at −1. Each form that we had reached so was also tried in PBEsol at any nearby charge where it seemed promising, and only the best were supplied.", "But for what was supplied, only its likeliest places and some random ones were calculated, so a lower one may have been missed.", "A guest that takes a host atom's site, and leaves that atom between the others, can count as this defect too, but the search often misses such forms. The values aren't compared with those of the two as separate defects, which may cost less.", "At a charge of −1 it has in effect taken one Si's site in the first supercell, so the atom without a site is the host's.", "Only the nearest neighbours are listed, so longer bonds may be left out.", "Every value leaves out spin–orbit coupling, which in r²SCAN narrows the host's gap by 0.06 eV (7%). It is strong in the 5d shell of Au, so any level or spin that involves that shell is less sure.", "The host was relaxed with its symmetry kept. On a coarser k-mesh that both codes took, VASP's gap with the supercell's PAW files differs from our DFT code's in HSE06 by +0.009 eV (+0.9%), and in DD-RSH-CAM by +0.058 eV (+5.8%). The conduction-band bottom is set by our DFT code's gap, so depths below it from VASP's cells would change by as much against VASP's own.", "DD-RSH-CAM's share of exact exchange comes from the electronic permittivity in r²SCAN, and wasn't made self-consistent. Fitted to the screening in the random-phase approximation on r²SCAN's bands, its inverse range is 1.22 Å⁻¹.", "The search can still miss a lower structure. In 91 settled defects of a random sample, twelve further random starting structures at each charge that they held lowered the least energy at some Fermi level by over 0.1 eV in 11, in r²SCAN's first supercell. The median of those falls was 0.4 eV (17% of the gap), and the largest 1.9 eV. Counting unstable charges too, 27 of 424 states fell by over 0.1 eV. This record's values include no such further random structures.", "To scale any error here, 0.1 eV is 9.1% of this crystal's gap in HSE06. The tests and other runs of ours that the methods' notes cite mostly used earlier builds of the programs."], "on r²SCAN": ["Aligned by the mean electrostatic potential, HSE06's valence-band top lies 0.21 eV below r²SCAN's, and its conduction-band bottom 0.11 eV above r²SCAN's, whose gap is 0.78 eV with the supercell's settings. Unless it is said below, a deep level stays put while those edges move, so its depth changes by that edge's shift.", "With r²SCAN, VASP also relaxed the states that are stable or nearly so in a larger supercell, of 128 atoms whose images lie 15.7 Å apart, and corrected them likewise. That changed their energies by +0.16 eV at +1, +0.01 eV at 0 and −0.05 eV at −1. In that cell they and the perfect crystal were last relaxed with four k-points in place of one, which by itself changed their energies by up to 0.08 eV, except that a state with a trapped or a widely spread carrier kept one, and takes that change from a state without it. The results include those changes, while the structures and the relaxation that follows a capture are the first cell's. Any other charge takes the change of the nearest one that was repeated. Counting from the valence-band top, the first cell alone gave (+1/0) at 0.87 eV; (0/−1) at 0.96 eV. A still larger cell might move (+1/0) and the formation energy by up to as much again, either way.", "At a charge of +1, it has 3 Si at 2.44 Å and 3 Ge at 2.51 to 2.56 Å. At a charge of 0, with one unpaired electron, it has 4 Si at 2.45 to 2.70 Å and 3 Ge at 2.65 Å. At a charge of −1, it has 1 Si at 2.30 Å and 4 Ge at 2.34 to 2.60 Å, and one Si atom has moved 1.9 Å away from it.", "These energies put the crystal 14 meV per atom above its competing phases of other formulas, which is within the functional's error, so it is taken as level with them, which narrows the chemical potentials' range or fixes them. From its element at 0 K, whatever else that would form, it costs 0.02 eV less.", "At a charge of 0 the defect can capture a hole from the valence-band top, which frees 0.72 eV. The atoms then move, by 8.3 amu^½ Å in mass-weighted distance, and give 0.21 eV to phonons. By the forces that set off that motion, the phonons' mean energy is 18 meV. Any error in HSE06's gap passes into these energies. This isn't the light of a transition within Au's own d or f shells, which wasn't calculated. In our tests of an earlier version of this method in GaN, emission peaks were 0.15 to 0.9 eV too low, or 4 to 26% of its gap. In r²SCAN a larger supercell with four k-points makes the relaxation energy 48% lower. If the defect's level is nearly degenerate, those four can hide a real Jahn–Teller distortion, and that cell's value may itself be too low. Neither cell's value is known to be right. This capture's own is the first cell's, so it and the distance, Huang–Rhys factor, barrier and emission that go with it can't be trusted. The zero-phonon line doesn't depend on it.", "Where Au has a partly filled d or f shell, its levels are less sure, since r²SCAN misplaces such a shell.", "The charge 0 is stable by only 0.09 eV, which is within this method's error, so it may not be stable at all.", "The chemical potentials rest on energies at 0 K in r²SCAN, by our DFT code, of the elements, the host and any competing phases, each relaxed within its symmetry and searched for lower magnetic states in small cells. Those phases were picked from lists of known and predicted crystals by earlier calculations and learned potentials' estimates, so one may have been missed. Unmeasured cells that seem to be only the host with a little of the guest weren't counted.", "The potentials depend on a compound of which our lists have no measured structure. If it isn't really so stable, the defect would usually cost less."], "on HSE06": ["Our DFT code then relaxed the perfect cell and four of the defect's structures in HSE06, on the same lattice. The perfect cell's atoms hardly moved. The valence-band top is the perfect cell's highest level, moved by HSE06's step from its k-point to the true top, and the gap of 1.1 eV is HSE06's by our DFT code.", "At each structure's end our DFT code searched for a lower electronic state, with the net spin free. The atoms were held in that search, so it can miss a state that is lower only once they have moved. For the states that count it found none more than 0.03 eV lower.", "Last, this hybrid relaxed the defect straight from each supplied structure. At −1 that gave the state that counts, whose gain on relaxing is from there.", "With r²SCAN, VASP also relaxed the states that are stable or nearly so in a larger supercell, of 128 atoms whose images lie 15.7 Å apart, and corrected them likewise. That changed their energies by +0.16 eV at +1, +0.01 eV at 0 and −0.05 eV at −1. In that cell they and the perfect crystal were last relaxed with four k-points in place of one, which by itself changed their energies by up to 0.08 eV, except that a state with a trapped or a widely spread carrier kept one, and takes that change from a state without it. HSE06 wasn't run in that cell, and its energies at those charges are given the same changes. A still larger cell might move a level by up to as much again, either way. Any other charge takes the change of the nearest one that was repeated.", "As the Fermi level rises through the gap, the defect's charge goes from +1 to 0, then −1. (+1/0) lies 0.76 eV above the valence-band top and 0.33 eV below the conduction-band bottom. (0/−1) lies 0.87 eV above the valence-band top and 0.22 eV below the conduction-band bottom.", "Counting from the valence-band top, the study from r²SCAN's energies, in the same gap, has (+1/0) at 0.72 eV; (0/−1) at 0.90 eV.", "At a charge of +1, it has 3 Si at 2.45 Å and 3 Ge at 2.51 to 2.56 Å. At a charge of 0, with one unpaired electron, it has 4 Si at 2.44 to 2.72 Å and 3 Ge at 2.66 Å. At a charge of −1, it has 1 Si at 2.30 Å and 4 Ge at 2.35 to 2.61 Å, and one Si atom has moved 1.9 Å away from it.", "The defect's own relaxation in HSE06 gained 0.00 eV at +1, 0.01 eV at 0 and 0.01 eV at −1.", "At a charge of 0 the defect can capture a hole from the valence-band top, which frees 0.76 eV. The atoms then move, by 8.4 amu^½ Å in mass-weighted distance, and give 0.16 eV to phonons. Of that relaxation, 0.02 eV is the correction for the cell's size, mostly for the ions' polarisation beyond it. The motion and its forces are only those within the cell. By the forces that set off that motion, the phonons' mean energy is 23 meV. Any error in HSE06's gap passes into these energies. This isn't the light of a transition within Au's own d or f shells, which wasn't calculated. This hybrid's light, as it's calculated here, wasn't checked against measurement. In r²SCAN a larger supercell with four k-points makes the relaxation energy 48% lower. If the defect's level is nearly degenerate, those four can hide a real Jahn–Teller distortion, and that cell's value may itself be too low. Neither cell's value is known to be right. This capture's own is the first cell's, so it and the distance, Huang–Rhys factor, barrier and emission that go with it can't be trusted. The zero-phonon line doesn't depend on it.", "Where Au has a partly filled d or f shell, its levels are less sure, since its starting structures and spins come mostly from semilocal functionals, and a hybrid too can misplace such a shell.", "The charge 0 is stable by only 0.05 eV, which is within this method's error, so it may not be stable at all."], "on DD-RSH-CAM": ["Our DFT code then relaxed the perfect cell and four of the defect's structures in DD-RSH-CAM, on the same lattice. The perfect cell's atoms hardly moved. The valence-band top is the perfect cell's highest level, moved by DD-RSH-CAM's step from its k-point to the true top, and the gap of 1.0 eV is DD-RSH-CAM's by our DFT code. DD-RSH-CAM's share of exact exchange falls from 100% at short range to 8% at long range, which is the inverse of the crystal's electronic permittivity, and is half way between at 0.4 Å.", "At each structure's end our DFT code searched for a lower electronic state, with the net spin free. The atoms were held in that search, so it can miss a state that is lower only once they have moved. For the states that count it found none more than 0.03 eV lower.", "Last, this hybrid relaxed the defect straight from each supplied structure. At −1 that gave the state that counts, whose gain on relaxing is from there.", "With r²SCAN, VASP also relaxed the states that are stable or nearly so in a larger supercell, of 128 atoms whose images lie 15.7 Å apart, and corrected them likewise. That changed their energies by +0.16 eV at +1, +0.01 eV at 0 and −0.05 eV at −1. In that cell they and the perfect crystal were last relaxed with four k-points in place of one, which by itself changed their energies by up to 0.08 eV, except that a state with a trapped or a widely spread carrier kept one, and takes that change from a state without it. DD-RSH-CAM wasn't run in that cell, and its energies at those charges are given the same changes. A still larger cell might move a level by up to as much again, either way. Any other charge takes the change of the nearest one that was repeated.", "As the Fermi level rises through the gap, the defect's charge goes from +1 to 0, then −1. (+1/0) lies 0.68 eV above the valence-band top and 0.33 eV below the conduction-band bottom. (0/−1) lies 0.88 eV above the valence-band top and 0.13 eV below the conduction-band bottom.", "Counting from the valence-band top, the study from r²SCAN's energies, in HSE06's gap of 1.1 eV, has (+1/0) at 0.72 eV; (0/−1) at 0.90 eV. That puts (+1/0) 0.38 eV and (0/−1) 0.19 eV below HSE06's conduction-band bottom.", "At a charge of +1, it has 3 Si at 2.45 Å and 3 Ge at 2.52 to 2.56 Å. At a charge of 0, with one unpaired electron, it has 4 Si at 2.45 to 2.73 Å and 3 Ge at 2.66 Å. At a charge of −1, it has 1 Si at 2.32 Å and 4 Ge at 2.35 to 2.61 Å, and one Si atom has moved 1.9 Å away from it.", "The defect's own relaxation in DD-RSH-CAM gained 0.01 eV at +1, 0.01 eV at 0 and 0.01 eV at −1.", "At a charge of 0 the defect can capture a hole from the valence-band top, which frees 0.68 eV. The atoms then move, by 8.4 amu^½ Å in mass-weighted distance, and give 0.11 eV to phonons. Of that relaxation, 0.03 eV is the correction for the cell's size, mostly for the ions' polarisation beyond it. The motion and its forces are only those within the cell. By the forces that set off that motion, the phonons' mean energy is 27 meV. Any error in DD-RSH-CAM's gap passes into these energies. This isn't the light of a transition within Au's own d or f shells, which wasn't calculated. This hybrid's light, as it's calculated here, wasn't checked against measurement. In r²SCAN a larger supercell with four k-points makes the relaxation energy 48% lower. If the defect's level is nearly degenerate, those four can hide a real Jahn–Teller distortion, and that cell's value may itself be too low. Neither cell's value is known to be right. This capture's own is the first cell's, so it and the distance, Huang–Rhys factor, barrier and emission that go with it can't be trusted. The zero-phonon line doesn't depend on it.", "Where Au has a partly filled d or f shell, its levels are less sure, since its starting structures and spins come mostly from semilocal functionals, and a hybrid too can misplace such a shell.", "The charge 0 is stable by only 0.10 eV, which is within this method's error, so it may not be stable at all."]}, "run_times": ["HSE06 single point, with a search for lower states, in our DFT code, 2 runs (54 to 55 atoms): 12 to 16 s each on one H200.", "HSE06 relaxation, with a search for lower states, in our DFT code (54 atoms): 13 s on one H200.", "HSE06 band edges of the host in our DFT code (2 atoms): 5 s on 16 vCPUs (AMD EPYC).", "HSE06 relaxation, with a search for lower states, in our DFT code, 3 runs (55 atoms): 138 to 322 s each on 8 vCPUs (AMD EPYC, Intel Xeon).", "DD-RSH-CAM single point, with a search for lower states, in our DFT code, 2 runs (54 to 55 atoms): 16 to 21 s each on one H200.", "DD-RSH-CAM relaxation, with a search for lower states, in our DFT code, 2 runs (54 to 55 atoms): 13 to 22 s each on one H100.", "DD-RSH-CAM band edges of the host in our DFT code (2 atoms): 7 s on 16 vCPUs (AMD EPYC).", "DD-RSH-CAM relaxation, with a search for lower states, in our DFT code, 3 runs (55 atoms): 273 to 403 s each on 8 vCPUs (AMD EPYC, Intel Xeon).", "HSE06 relaxation, with a search for lower states, in our DFT code (55 atoms): 13 s on one H100.", "HSE06 single point of a reference in our DFT code (1 atoms): 9 s on 8 vCPUs (AMD EPYC).", "r²SCAN single point, with a search for lower states, in our DFT code, 4 runs (54 to 55 atoms): 32 to 70 s each on 8 vCPUs (AMD EPYC, AMD EPYC 9755, Intel Xeon).", "r²SCAN single point of a reference in our DFT code (1 atoms): 3 s on 8 vCPUs (AMD EPYC)."]}